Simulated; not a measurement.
{"formula": "VMo3Rh6", "space_group": "P2_1/m", "property": "Bader charges", "method": {"name": "r²SCAN, with Bader's analysis of the density", "program": "our DFT code", "known_error": "In our tests on over 100 crystals, our DFT code's and VASP's mean charges of an element differed by 0.01 e in the median, and by about 0.3 e at most, in perchlorates, where our DFT code's match a calculation with all the electrons."}, "notes": ["Sites are numbered by element in the order of the structure's list, and are given only where an element's atoms differ by 0.05 e or more.", "A Bader charge is not an oxidation state: in a salt it's usually smaller, and in an alloy it also counts how the atoms share the space.", "Our own script averages the atoms' charges, and gives any maximum of the density on a bond between two like atoms of a non-metal or metalloid to those atoms.", "Electrons between the atoms, as in an electride, count as an atom's unless the density has a maximum there.", "The remaining notes are on the crystal's structure and ground state.", "r²SCAN can give a metal moments that are too large, or that the real one lacks, and can choose the wrong order."], "caution": "The crystal's structure or ground state is in some doubt; see the notes after the results.", "values": {"mean_charges_e": {"V": 1.07, "Mo": 0.77, "Rh": -0.56}, "charges_of_unlike_sites_e": {"Mo1": 0.75, "Mo2": 0.92, "Mo3": 0.64, "Rh1": -0.58, "Rh2": -0.48, "Rh3": -0.53, "Rh4": -0.34, "Rh5": -0.73, "Rh6": -0.72}, "mean_basin_volumes_Å3": {"V": 9.8, "Mo": 13.2, "Rh": 15.3}}, "structure": {"cell": {"a": 7.228, "b": 4.36, "c": 9.442, "beta": 108.55}, "sites": [["V", "2e", 0.0969, 0.25, 0.0715], ["Mo", "2e", 0.3048, 0.25, 0.8701], ["Mo", "2e", 0.702, 0.25, 0.4673], ["Mo", "2e", 0.9026, 0.25, 0.2643], ["Rh", "2e", 0.103, 0.25, 0.5676], ["Rh", "2e", 0.3008, 0.25, 0.3653], ["Rh", "2e", 0.4988, 0.25, 0.1691], ["Rh", "2e", 0.5001, 0.25, 0.6685], ["Rh", "2e", 0.7068, 0.25, 0.9676], ["Rh", "2e", 0.9044, 0.25, 0.7707]], "relaxed_in": "r²SCAN", "starting_structure": "a calculated one from the Alexandria database"}, "ground_state": {"method": "r²SCAN", "program": "our DFT code", "energy_above_hull_meV_per_atom": 19, "magnetic_order": "ferromagnetic", "kind_of_order_is_decided_in_this_method": false}, "notes_on_the_results": {"notes": ["The remaining notes are on the crystal's structure and ground state.", "The magnetic order is undecided, since the lowest states are too close to rank with confidence."]}, "run_times": {"this_property": ["Our DFT code, r²SCAN single point with Bader charges (20 atoms, 336 k-points, spin-polarised): 4.7 min on 16 vCPUs (Intel Xeon)."]}}